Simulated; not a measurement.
{"formula": "MnZr4Se8", "space_group": "C2/m", "property": "relaxed structure and formation energy", "method": {"name": "r²SCAN", "program": "dft", "known_error": "On magnetic metals in our tests, it missed measured formation enthalpies by 0.08 eV per atom and volumes by 2% on average. Its competing phases and elements may have used any of our builds. Put on one zero, their energies agreed within 0.13 meV per atom in nine of ten, but about one magnetic run in fifty ended in another state."}, "notes": ["A learned potential took the relaxation's first steps, and DFT finished it. No distortion of lower symmetry was looked for, except any that an order of spins or orbitals brings, so the crystal may be unstable against one.", "The hull is built from a list of measured and predicted phases of these elements, in the same method. Most of those were relaxed by a learned potential and then loosely by DFT, which in a few left the potential's cell as it was.", "In our tests the cohesive energies of 22 transition metals missed by 0.4 eV per atom on average, and a compound carries its elements' errors in proportion.", "The states at the Fermi level are averaged over about 0.1 eV.", "A label such as Zr1 counts that element's sites, in the structure's order.", "Through its 6 Se, Mn shares faces with 2 Zr, and corners with 12 Zr. Through its 6 Se, Zr1 shares edges with 6 Zr, and corners with 4 Mn. Through its 6 Se, Zr2 shares a face with 1 Mn, edges with 6 Zr, and corners with 2 Mn.", "Our list of phases has no other structure of this formula, so none was compared.", "Without a U, r²SCAN can turn an insulating sulfide or selenide with moments into a metal, as r²SCAN did GaV₄S₈ in our tests, though most such metals had no gap in HSE06 either.", "r²SCAN can give a metal moments that are too large, or that the real one lacks, and can choose the wrong order."], "caution": "Some of these results are doubtful; see the notes after them.", "structure": {"cell": {"a": 12.674, "b": 7.558, "c": 9.076, "beta": 133.99}, "sites": [["Mn", "2a", 0, 0, 0], ["Zr", "4h", 0, 0.2581, 0.5], ["Zr", "4i", 0.255, 0, 0.005], ["Se", "4i", 0.0402, 0, 0.3323], ["Se", "4i", 0.4549, 0, 0.6661], ["Se", "8j", 0.2057, 0.2494, 0.1685]], "relaxed_in": "r²SCAN", "before_relaxation": {"source": "a guess, made by putting other elements into another crystal's structure, and relaxing or resizing it with learned potentials", "space_group": "C2/m", "cell": {"a": 12.723, "b": 7.526, "c": 9.074, "beta": 134.12}, "sites": [["Mn", "2a", 0, 0, 0], ["Zr", "4h", 0, 0.2573, 0.5], ["Zr", "4i", 0.2562, 0, 0.0045], ["Se", "4i", 0.04, 0, 0.3317], ["Se", "4i", 0.4548, 0, 0.6661], ["Se", "8j", 0.2062, 0.249, 0.1691]]}}, "values": {"formation_energy_eV_per_atom": -1.492, "energy_above_hull_meV_per_atom": 0, "cohesive_energy_eV_per_atom": 5.05, "band_gap_eV": 0.0, "states_at_fermi_level_per_eV_per_atom": 0.33, "unenhanced_sommerfeld_coefficient_mJ_per_K2_per_mol_of_atoms": 0.78, "density_g_per_cm3": 5.58, "volume_Å3_per_atom": 24.06, "magnetic_order": "antiferromagnetic", "kind_of_order_is_decided_in_this_method": false, "net_moment_μB_per_formula_unit": 0.0, "dimensions_of_bonding": 3, "is_polar": false, "nearest_neighbours_Å": {"Mn–Se": 2.67, "Zr–Se": 2.67}, "neighbours": {"Mn": "6 Se (4 at 2.67 and 2 at 2.69 Å) and 2 Zr at 3.20 Å [MnSe₆ octahedron]", "Zr1": "6 Se (2 at 2.67, 2 at 2.72 and 2 at 2.73 Å) [ZrSe₆ octahedron, angles 88 to 94°]", "Zr2": "6 Se (1 at 2.68, 2 at 2.72 and 3 at 2.73 Å) and 1 Mn at 3.20 Å [ZrSe₆ octahedron]", "Se1": "1 Mn at 2.69 Å and 3 Zr at 2.73 Å", "Se2": "3 Zr (2 at 2.67 and 1 at 2.68 Å)", "Se3": "1 Mn at 2.67 Å and 3 Zr (2 at 2.72 and 1 at 2.73 Å)"}, "shortest_distances_of_other_pairs_Å": {"Zr–Zr": 3.66}, "lowest_mixture_of_other_formulas": [{"formula": "MnZr3Se6", "space_group": "R-3", "share_of_atoms": 0.769, "formation_energy_eV_per_atom": -1.46, "structure_is_by_analogy": true}, {"formula": "ZrSe2", "space_group": "P-3m1", "share_of_atoms": 0.231, "formation_energy_eV_per_atom": -1.577, "structure_is_from": "the Materials Project"}], "energy_above_that_mixture_meV_per_atom": -4}, "notes_on_the_results": {"notes": ["The formation energy is relative to antiferromagnetic δ-Mn (lower in r²SCAN than its usual form), ω-Zr (lower in r²SCAN than its usual form) and trigonal Se.", "The relaxed crystal is itself among the listed phases, one built by analogy with a form of MgZr₄Se₈.", "The magnetic order is undecided, since the orders that were compared may have ended in different structures or states."]}, "run_times": {"relaxation_and_ground_state": ["The learned potential PET-OMat, first guess at the structure, which DFT may not use (13 atoms): 12 s on 4 vCPUs (AMD EPYC).", "r²SCAN single point (13 atoms, 32 k-points, spin-polarised): 23 s on 4 vCPUs (AMD EPYC).", "r²SCAN single point, 11 runs (spin-polarised): from 10 s (13 atoms, 96 k-points, light settings) to 78 s (26 atoms, 180 k-points) on 16 vCPUs (AMD EPYC), summing to 6.4 min.", "r²SCAN relaxation, 3 runs (spin-polarised): from 28 s (13 atoms, 5×5×5 k-mesh, 6 steps) to 2.6 min (26 atoms, 180 k-points, 5 steps) on 16 vCPUs (AMD EPYC), summing to 4.0 min.", "r²SCAN single point with band energies (26 atoms, 180 k-points, bands at 113 k-points, spin-polarised): 1.8 min on 16 vCPUs (AMD EPYC).", "Together these used 3.3 vCPU-hours."]}}